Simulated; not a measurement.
{"material": "amorphous Zn₅₀Ge₂₈W₁₇Al₅ oxide", "nominal_atomic_percent": {"Al": 1.89, "Ge": 10.59, "O": 62.19, "W": 6.43, "Zn": 18.9}, "how_its_cells_were_made": "The learned potential PET-MAD-S 1.6 cooled 6 melts of about 100 atoms (starting temperature 3000 to 3500 K) at 67 to 77 K/ps, with its pressure corrected to DFT's, to 45% of their starting temperature, and then to 300 K in a few ps. VASP, in r²SCAN+rVV10 without spin, then relaxed each glass's atoms and volume at 0 K. Springs kept the hot anions from pairing. So fast a quench leaves more disorder than a real glass has, and the composition may really crystallise or unmix.", "cell": "Number 3 of 6. One cell's values scatter about the glass's.", "atoms_in_the_cell": {"Al": 2, "Ge": 11, "O": 62, "W": 6, "Zn": 19}, "structure": {"method": "A learned potential's quench, last relaxed in r²SCAN+rVV10 by our DFT code.", "cubic_cell_side_angstrom": 10.91, "positions_angstrom": {"Al": [[3.44, 8.51, 3.8], [5.15, 2.91, 3.14]], "Ge": [[9.7, 1.45, 8.79], [2.58, 10.63, 10.05], [10.28, 10.38, 0.15], [10.46, 6.25, 7.72], [3.6, 1.76, 7.86], [5.45, 0.35, 1.0], [8.84, 10.11, 3.17], [4.77, 10.31, 6.2], [5.93, 6.21, 10.1], [5.76, 5.51, 5.23], [1.45, 8.62, 7.74]], "O": [[4.48, 5.01, 6.42], [6.65, 10.22, 9.02], [6.18, 0.44, 6.2], [8.5, 5.26, 3.37], [1.14, 4.13, 2.74], [2.59, 9.49, 8.74], [4.5, 6.89, 10.87], [3.46, 0.43, 6.71], [6.36, 7.07, 4.93], [2.59, 3.1, 7.4], [5.04, 1.06, 2.52], [1.99, 1.53, 1.97], [5.04, 8.97, 7.28], [8.71, 1.31, 5.68], [6.76, 3.42, 2.16], [6.17, 9.68, 1.22], [0.05, 2.62, 8.41], [5.08, 4.75, 3.77], [0.61, 1.6, 5.88], [0.13, 7.72, 8.58], [0.25, 7.41, 3.31], [8.2, 2.39, 8.69], [0.61, 6.23, 10.9], [5.24, 2.32, 8.08], [4.56, 9.58, 4.67], [9.92, 10.86, 8.02], [6.37, 5.76, 1.1], [10.1, 6.58, 6.04], [6.44, 2.49, 4.41], [3.96, 10.46, 0.25], [0.86, 9.32, 6.28], [4.66, 7.86, 2.67], [0.68, 4.92, 7.74], [5.49, 6.84, 8.4], [7.33, 10.04, 4.32], [1.72, 3.52, 10.9], [2.46, 9.84, 3.19], [2.26, 7.28, 7.0], [1.03, 10.72, 10.75], [7.05, 4.72, 6.15], [7.05, 7.65, 10.04], [2.61, 7.11, 4.36], [8.87, 6.27, 0.96], [10.09, 9.98, 4.38], [6.47, 4.65, 9.52], [4.06, 3.49, 1.74], [3.72, 2.41, 4.19], [7.88, 8.38, 7.3], [2.86, 5.62, 9.36], [2.41, 8.25, 0.23], [9.2, 5.83, 8.87], [1.44, 4.26, 5.3], [9.74, 3.74, 5.99], [8.2, 8.51, 2.55], [9.4, 8.97, 10.58], [8.75, 3.67, 0.53], [9.49, 0.99, 10.59], [8.16, 0.88, 2.87], [6.47, 1.4, 0.07], [10.21, 10.28, 1.9], [2.8, 5.75, 1.61], [2.97, 1.3, 9.42]], "W": [[2.35, 6.49, 10.9], [7.29, 0.98, 4.79], [6.55, 8.56, 8.34], [7.86, 4.8, 1.7], [0.46, 3.28, 6.45], [2.26, 3.24, 1.66]], "Zn": [[10.46, 10.8, 6.14], [8.73, 5.3, 5.39], [0.64, 9.42, 3.17], [3.16, 0.71, 3.43], [9.83, 7.07, 10.33], [4.69, 5.92, 2.25], [1.55, 5.91, 3.3], [1.66, 3.92, 9.08], [3.73, 6.38, 7.67], [0.87, 7.53, 5.3], [8.43, 4.17, 9.45], [9.47, 7.02, 2.7], [6.61, 1.28, 9.02], [8.11, 1.83, 1.08], [4.44, 8.61, 0.88], [3.3, 3.74, 5.45], [7.72, 8.69, 0.64], [5.97, 4.11, 7.68], [6.31, 8.49, 3.66]]}}, "density": {"method": "The volume that VASP's r²SCAN+rVV10 gave after the learned potential's quench.", "known_error": "It was 4% from the measured density (root mean square) in 45 oxide glasses and dense films.", "g_per_cm3": 5.36}, "thermal_conductivity": {"method": "Calculated by the harmonic theory of Allen and Feldman, in r²SCAN+rVV10 without spin, by our plane-wave PAW DFT code. That relaxed the cell's atoms again at its volume, to 0.003 eV/Å, and found its force constants by perturbation theory, at 500 eV and Γ. They were interpolated to 4×4×4 wavevectors, with the long-ranged forces of the Born charges. A mode's diffusivity sums its couplings to the others by the heat flux, and we gave that sum's delta function a Gaussian's standard deviation of 1 meV, which is four spacings of the lower half of the modes. The modes have Bose–Einstein statistics, and the structure is frozen at every temperature. Anharmonicity, the long free paths of sound waves, any electrons' heat and a film's interfaces are left out.", "known_error": "It usually reads low, and it failed its check on films. For about 55 bulk oxide glasses at room temperature, it gave a median 0.8 of the measured value, and 0.65 to 1.1 for eight in ten. About a quarter of those were measured as diffusivities, which we multiplied by our own heat capacities. For 19 oxide and nitride films the median was 0.8 too, but that range was 0.5 to 1.6, and it predicted the changes between one laboratory's films no better than assuming none. In–Zn and In–Ga–Zn oxides read 0.45 to 0.75, and no oxide of Hf or Zr could be checked. Other temperatures are nearly unchecked, and the cold values can be much lower still, as Si₃N₄'s was at 100 K.", "at_300_k_w_per_m_k": 0.621, "along_x_y_and_z_at_300_k_w_per_m_k": [0.573, 0.626, 0.663], "by_temperature_w_per_m_k": {"100 K": 0.378, "150 K": 0.48, "200 K": 0.545, "250 K": 0.589, "300 K": 0.621, "400 K": 0.661, "500 K": 0.685, "600 K": 0.699}}, "dielectric_response": {"method": "Perturbation theory in r²SCAN+rVV10 by our DFT code, on a shifted 2×2×2 mesh, with the ions' part from the harmonic modes at Γ. One soft mode can dominate that part in a cell.", "known_error": "These weren't themselves checked against measurements. In 356 oxide cells both constants were a median 2% above those of a method in VASP, whose static constant erred by about 25% against measured oxides. That one was 1.6 to 1.8 times too high for five of nine films with much La or Zr, and only 0.4 to 0.6 of the four highest measured constants, those of Nb₂O₅, SrTa₂O₆, LaLuO₃ and a bismuth borate.", "electronic_dielectric_constant": 3.52, "static_dielectric_constant": 11.2, "mean_born_charges_e": {"Al": 3.05, "Ge": 3.42, "O": -1.86, "W": 4.79, "Zn": 2.25}}, "run_times": ["r²SCAN+rVV10 relaxation, perturbation theory with a field and Allen–Feldman sums in our DFT code (100 atoms): 554 s on 16 vCPUs (AMD EPYC)."]}